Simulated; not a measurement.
{"material": "amorphous AlTaO₄ on monolayer MoS₂", "family": "amorphous insulators on monolayer channels", "design": {"channel": "MoS2", "host": "Ta", "guest": "Al", "share": 0.5, "nitrogen": 0}, "what": "one periodic stack of amorphous AlTaO₄ and monolayer MoS₂, with two interfaces", "formula": "Al20Mo12Ta20H8O84S24", "method": "A stack is periodic, with one perfect trigonal prismatic sheet of 12 formula units between the two faces of a film of the insulator. The film was melted and quenched alone by the learned potential PET-MAD, with every mass set to 25 u, and four hydrogens on each face, which extra anions balance (two H₂O in an oxide). Restraints kept it within 21 Å, the anions apart, and each hydrogen on an anion near its face. That potential, with D3's dispersion, laid the sheet on the film and set the stack's height. Then r²SCAN+rVV10 relaxed its atoms for up to about eight steps at Γ, and r²SCAN at one other k-point lined up the sheet and the film's middle by the potentials at their atoms. The insulator's edges are medians over 6 cells of the glass alone, which PET-MAD quenched and r²SCAN relaxed. They are from PBE0 with 1/ε∞ of exact exchange, in one snapshot of PET-MAD's zero-point and 300 K vibrations. The sheet is cut from the 2H crystal, as r²SCAN+rVV10 relaxes that. Its edges are the free sheet's in HSE06, each moved as spin–orbit coupling moves r²SCAN's. The code is our DFT code, but for the crystal, the spin–orbit shifts and the glass's ε∞, which are VASP's.", "check_against_measurements": {"summary": "This method failed its check, against 20 barriers for holes by photoemission on MoS₂ and WS₂ of one or more layers. A change of insulator was 1.31 eV off (root mean square), where 0.5 was allowed and predicting no change gives 1.28. The values were 1.0 eV off, and the worst, one each of TiO₂ and ZnO, 2.5 eV. Three changes of channel on silica were 0.95 eV off, against 0.57. Six conduction edges by internal photoemission were from 0.4 eV too low to 1.4 eV too high. These figures are from before hydrogen was tethered to the anions in the melt. The channel's gap, which the barrier for electrons subtracts, is unchecked, as are the density, the permittivity and the bonds.", "properties": {}}, "caveats": ["The barriers rest on the dipoles of the film's faces, which the potential and the assumed amount of hydrogen set, and the standard errors leave that out. The potential feels no long-range field, and nothing keeps a film unpolarised. So a stack's barriers are for the film's middle, between faces whose own can differ by 2 eV. An insulator that is grown on a sheet may meet it quite differently, and its screening of the sheet's gap isn't included.", "A stack has a gap if r²SCAN gives it over 0.3 eV at its one k-point. The others are averaged in, and the mean is unsound if they are the majority.", "By our own rule, a cell is partly crystallised if its cations' strongest Bragg peak is over half a perfect crystal's. Glassy ones have 0.15 to 0.4 of it, and some lie between.", "The hybrid's gaps of these glasses can miss those of real films by about 2 eV either way. Silica's is 9.9 eV against a measured 8.9 (Afanas'ev and Stesmans, 2000).", "The quick quench leaves defects in some films, such as molecules of water, or silicon with under four anions."], "against_photoemission": "This very pair wasn't compared. In the check's Al₂O₃ on monolayer MoS₂, the insulator's conduction edge over the channel's valence edge is 0.31 eV above one group's measured value, and the barrier for holes is 0.61 eV below one group's measured value. In the check's Al₂O₃ on multilayer MoS₂, the barrier for holes is within 0.1 eV of the median of 2 series of measurements (whose values span 0.0 eV). In the check's Al₀.₅₇Hf₀.₄₃O₁.₇₂ on multilayer MoS₂, the barrier for holes is 0.18 eV below one group's measured value. In the check's Al₀.₇₁Hf₀.₂₉O₁.₆₅ on multilayer MoS₂, the barrier for holes is 0.25 eV below one group's measured value. This design may miss by another amount.", "this_stack": {"electron_barrier_ev": 1.512, "hole_barrier_ev": 2.762, "r2scan_gap_at_one_k_point_ev": 2.122}, "mean_of_all_stacks": {"electron_barrier_ev": 1.552, "hole_barrier_ev": 2.721, "percent_with_a_gap": 100.0}, "partly_crystallised": false, "strongest_bragg_peak_of_the_cations": 0.223, "closest_pair_across_without_hydrogen": {"atoms": "S–O", "angstrom": 2.91}, "hydrogens_on_no_anion": 0, "oxygens_with_two_or_more_hydrogens": 2, "quench_ps": 13.8, "structure_from_learned_potential": {"lattice_angstrom": [[11.0, 0.0, 0.0], [-5.5, 9.526, 0.0], [0.0, 0.0, 26.812]], "sites_fractional": [["Mo", 0.1643, 0.6856, 0.0677], ["S", 0.8299, 0.3517, 0.0097], ["S", 0.8293, 0.3515, 0.126], ["Mo", 0.3318, 0.0184, 0.0678], ["S", 0.9975, 0.6849, 0.0097], ["S", 0.9976, 0.6852, 0.1257], ["Mo", 0.1651, 0.1849, 0.0676], ["S", 0.8309, 0.8507, 0.0099], ["S", 0.83, 0.8512, 0.125], ["Mo", 0.3297, 0.5172, 0.0669], ["S", 0.9973, 0.1875, 0.0106], ["S", 0.9968, 0.1852, 0.1252], ["Mo", 0.4968, 0.8512, 0.0669], ["S", 0.1629, 0.5194, 0.0097], ["S", 0.1644, 0.5194, 0.1255], ["Mo", 0.498, 0.3508, 0.0679], ["S", 0.1656, 0.0183, 0.0099], ["S", 0.1647, 0.0186, 0.1256], ["Mo", 0.6627, 0.683, 0.0672], ["S", 0.3324, 0.3505, 0.0098], ["S", 0.3309, 0.3519, 0.1255], ["Mo", 0.8294, 0.0179, 0.0673], ["S", 0.497, 0.684, 0.0089], ["S", 0.4949, 0.6831, 0.1243], ["Mo", 0.6635, 0.1847, 0.0676], ["S", 0.3303, 0.8519, 0.0094], ["S", 0.3312, 0.8516, 0.1254], ["Mo", 0.8299, 0.5179, 0.0679], ["S", 0.4976, 0.1847, 0.0098], ["S", 0.4979, 0.1849, 0.1258], ["Mo", 0.9984, 0.8515, 0.0677], ["S", 0.6634, 0.5169, 0.0095], ["S", 0.6635, 0.5183, 0.1258], ["Mo", 0.9966, 0.3534, 0.068], ["S", 0.664, 0.0187, 0.0092], ["S", 0.6633, 0.0179, 0.1252], ["O", 0.3458, 0.5519, 0.5254], ["O", 0.5739, 0.0058, 0.608], ["O", 0.0081, 0.903, 0.8168], ["O", 0.2607, 0.8942, 0.606], ["O", 0.1716, 0.4089, 0.4487], ["O", 0.8343, 0.9337, 0.5237], ["Ta", 0.383, 0.3333, 0.3057], ["Ta", 0.1101, 0.5248, 0.6698], ["Al", 0.2058, 0.5463, 0.4949], ["Ta", 0.4232, 0.583, 0.7439], ["Ta", 0.4582, 0.0553, 0.2978], ["O", 0.5065, 0.4549, 0.6104], ["O", 0.7261, 0.1712, 0.6816], ["Al", 0.6805, 0.9246, 0.5617], ["O", 0.2045, 0.2825, 0.2879], ["O", 0.9955, 0.0422, 0.9175], ["Ta", 0.9411, 0.5891, 0.3851], ["O", 0.9793, 0.0213, 0.3167], ["O", 0.7676, 0.2753, 0.7858], ["O", 0.7339, 0.394, 0.5165], ["O", 0.4211, 0.9891, 0.5222], ["Ta", 0.5098, 0.6692, 0.3933], ["O", 0.3135, 0.8879, 0.3185], ["Al", 0.4231, 0.0394, 0.5883], ["Ta", 0.778, 0.7088, 0.7149], ["Ta", 0.8738, 0.8858, 0.8756], ["O", 0.4778, 0.6185, 0.6692], ["Ta", 0.8842, 0.8551, 0.353], ["Al", 0.7853, 0.1623, 0.6197], ["O", 0.3866, 0.471, 0.3597], ["O", 0.1316, 0.6457, 0.3729], ["O", 0.585, 0.7409, 0.5675], ["O", 0.4567, 0.5196, 0.4457], ["Ta", 0.0253, 0.7376, 0.8078], ["O", 0.9427, 0.1764, 0.7396], ["O", 0.3447, 0.2157, 0.4563], ["Al", 0.783, 0.5688, 0.4945], ["O", 0.2174, 0.7022, 0.4811], ["O", 0.5032, 0.2137, 0.5564], ["Al", 0.5462, 0.0398, 0.6739], ["O", 0.1914, 0.3677, 0.9147], ["O", 0.8338, 0.5051, 0.3331], ["O", 0.0359, 0.6022, 0.6158], ["O", 0.8921, 0.9044, 0.7289], ["O", 0.8643, 0.0158, 0.8313], ["O", 0.8527, 0.9252, 0.4111], ["O", 0.7162, 0.4078, 0.6132], ["O", 0.3837, 0.2471, 0.3689], ["Al", 0.7725, 0.9533, 0.4643], ["O", 0.9252, 0.7266, 0.8782], ["O", 0.6265, 0.6897, 0.7527], ["O", 0.68, 0.6937, 0.3603], ["O", 0.8585, 0.1434, 0.4495], ["O", 0.5304, 0.125, 0.3579], ["O", 0.7735, 0.2306, 0.5599], ["Al", 0.3195, 0.8017, 0.7474], ["O", 0.9138, 0.6265, 0.5435], ["O", 0.7584, 0.7278, 0.6471], ["Al", 0.4264, 0.1377, 0.4115], ["O", 0.9917, 0.5572, 0.8311], ["O", 0.9516, 0.3343, 0.6212], ["O", 0.5765, 0.0257, 0.2554], ["Al", 0.2749, 0.8772, 0.4833], ["O", 0.5201, 0.4905, 0.2693], ["O", 0.0067, 0.9073, 0.5993], ["O", 0.409, 0.1903, 0.2737], ["Al", 0.9563, 0.0221, 0.5719], ["O", 0.4722, 0.1392, 0.6482], ["O", 0.1797, 0.118, 0.75], ["Ta", 0.6204, 0.6881, 0.2822], ["O", 0.3136, 0.9484, 0.4215], ["O", 0.6812, 0.5023, 0.7026], ["Ta", 0.8405, 0.3734, 0.8447], ["O", 0.9641, 0.4337, 0.7132], ["Ta", 0.6119, 0.1527, 0.5097], ["O", 0.718, 0.3992, 0.8775], ["Al", 0.3392, 0.4484, 0.6491], ["O", 0.9538, 0.268, 0.3456], ["O", 0.9199, 0.6812, 0.7502], ["O", 0.366, 0.687, 0.7796], ["O", 0.9029, 0.27, 0.885], ["O", 0.0066, 0.7941, 0.367], ["O", 0.6138, 0.7928, 0.2259], ["O", 0.0856, 0.1938, 0.5651], ["O", 0.2104, 0.8225, 0.7908], ["O", 0.1129, 0.225, 0.8242], ["O", 0.6261, 0.5471, 0.5229], ["O", 0.1276, 0.2227, 0.3901], ["Al", 0.5954, 0.6487, 0.6184], ["O", 0.1373, 0.8813, 0.5163], ["Ta", 0.5473, 0.3346, 0.673], ["Ta", 0.0814, 0.8017, 0.5776], ["O", 0.3801, 0.6177, 0.8892], ["O", 0.8164, 0.024, 0.6076], ["Ta", 0.9979, 0.0638, 0.7713], ["O", 0.6138, 0.7681, 0.4573], ["O", 0.6989, 0.7844, 0.8949], ["O", 0.8613, 0.5453, 0.2319], ["O", 0.2146, 0.4671, 0.6159], ["O", 0.2053, 0.6972, 0.699], ["O", 0.0449, 0.4442, 0.5337], ["O", 0.8133, 0.7757, 0.2829], ["O", 0.5062, 0.731, 0.3194], ["O", 0.3609, 0.3201, 0.6811], ["Ta", 0.3076, 0.3369, 0.4216], ["Al", 0.2834, 0.8041, 0.3786], ["Al", 0.8453, 0.26, 0.7314], ["O", 0.2441, 0.474, 0.7055], ["O", 0.4964, 0.2529, 0.7359], ["Ta", 0.9831, 0.2977, 0.4145], ["Ta", 0.8825, 0.4432, 0.5719], ["O", 0.8322, 0.6188, 0.4359], ["O", 0.4679, 0.931, 0.7215], ["Al", 0.0867, 0.3445, 0.5759], ["Al", 0.5931, 0.3994, 0.5622], ["Al", 0.057, 0.1959, 0.328], ["O", 0.6507, 0.9983, 0.5063], ["Ta", 0.0415, 0.217, 0.8852], ["O", 0.3888, 0.4223, 0.777], ["O", 0.9248, 0.4256, 0.4252], ["Al", 0.5203, 0.6299, 0.5066], ["O", 0.5821, 0.1943, 0.4479], ["Al", 0.3429, 0.2628, 0.7462], ["O", 0.4079, 0.7583, 0.3998], ["H", 0.5885, 0.9468, 0.2457], ["H", 0.8473, 0.5181, 0.2672], ["H", 0.6903, 0.8295, 0.2022], ["H", 0.9216, 0.6453, 0.2339], ["H", 0.4812, 0.6658, 0.8946], ["H", 0.8679, 0.6372, 0.8949], ["H", 0.368, 0.6446, 0.856], ["H", 0.272, 0.4641, 0.9053]]}, "structure_after_r2scan": {"lattice_angstrom": [[11.0, 0.0, 0.0], [-5.5, 9.526, 0.0], [0.0, 0.0, 26.812]], "sites_fractional": [["Mo", 0.1701, 0.6904, 0.0695], ["S", 0.8359, 0.358, 0.0112], ["S", 0.8367, 0.3569, 0.128], ["Mo", 0.337, 0.0237, 0.0696], ["S", 0.003, 0.69, 0.0113], ["S", 0.0039, 0.6907, 0.1279], ["Mo", 0.171, 0.1905, 0.069], ["S", 0.8357, 0.8543, 0.0115], ["S", 0.8362, 0.8573, 0.1273], ["Mo", 0.336, 0.5227, 0.069], ["S", 0.0042, 0.1927, 0.0107], ["S", 0.0031, 0.1903, 0.1268], ["Mo", 0.5034, 0.8564, 0.0689], ["S", 0.1699, 0.5246, 0.0109], ["S", 0.1697, 0.5234, 0.1276], ["Mo", 0.5045, 0.3569, 0.0703], ["S", 0.1706, 0.0232, 0.011], ["S", 0.1704, 0.0242, 0.1277], ["Mo", 0.6689, 0.6889, 0.0695], ["S", 0.3403, 0.3571, 0.0119], ["S", 0.3362, 0.3565, 0.1279], ["Mo", 0.8365, 0.0234, 0.0685], ["S", 0.503, 0.689, 0.0107], ["S", 0.501, 0.6884, 0.1269], ["Mo", 0.6706, 0.1901, 0.0694], ["S", 0.3365, 0.857, 0.0111], ["S", 0.3375, 0.8569, 0.1276], ["Mo", 0.8365, 0.5238, 0.0699], ["S", 0.5039, 0.1906, 0.0115], ["S", 0.5041, 0.1894, 0.1282], ["Mo", 0.0038, 0.857, 0.0695], ["S", 0.6698, 0.5229, 0.0114], ["S", 0.6701, 0.5241, 0.1283], ["Mo", 0.0031, 0.3582, 0.0691], ["S", 0.6697, 0.0235, 0.0105], ["S", 0.6706, 0.0228, 0.1271], ["O", 0.346, 0.5551, 0.5252], ["O", 0.5735, 0.0066, 0.6074], ["O", 0.0151, 0.9072, 0.8188], ["O", 0.2601, 0.8911, 0.6038], ["O", 0.1725, 0.4093, 0.4488], ["O", 0.8329, 0.9317, 0.5235], ["Ta", 0.3826, 0.335, 0.3038], ["Ta", 0.1081, 0.5232, 0.6696], ["Al", 0.2048, 0.5464, 0.4947], ["Ta", 0.4249, 0.5844, 0.7438], ["Ta", 0.4569, 0.0555, 0.2953], ["O", 0.5065, 0.4505, 0.6106], ["O", 0.7232, 0.1731, 0.6815], ["Al", 0.6795, 0.9231, 0.5612], ["O", 0.2032, 0.2853, 0.2876], ["O", 0.9618, 0.0239, 0.9149], ["Ta", 0.9421, 0.5876, 0.3848], ["O", 0.9834, 0.0209, 0.3171], ["O", 0.7794, 0.276, 0.7892], ["O", 0.7328, 0.3927, 0.5154], ["O", 0.4202, 0.9882, 0.5207], ["Ta", 0.5088, 0.6703, 0.3925], ["O", 0.3128, 0.8876, 0.3162], ["Al", 0.4217, 0.0381, 0.587], ["Ta", 0.7798, 0.7087, 0.7131], ["Ta", 0.8481, 0.8682, 0.8713], ["O", 0.4763, 0.6163, 0.6684], ["Ta", 0.8887, 0.855, 0.3537], ["Al", 0.7817, 0.1609, 0.6194], ["O", 0.386, 0.4725, 0.3599], ["O", 0.1325, 0.6444, 0.3716], ["O", 0.5838, 0.7394, 0.5671], ["O", 0.4573, 0.5205, 0.4457], ["Ta", 0.024, 0.7395, 0.8071], ["O", 0.9377, 0.1696, 0.7376], ["O", 0.3473, 0.2161, 0.4545], ["Al", 0.7818, 0.5673, 0.4934], ["O", 0.2119, 0.7013, 0.4818], ["O", 0.5028, 0.2119, 0.5547], ["Al", 0.5434, 0.0404, 0.6733], ["O", 0.2109, 0.354, 0.9169], ["O", 0.8333, 0.5065, 0.3331], ["O", 0.0335, 0.5996, 0.615], ["O", 0.9027, 0.903, 0.7253], ["O", 0.8256, 0.9703, 0.8199], ["O", 0.8552, 0.9266, 0.4115], ["O", 0.7153, 0.4057, 0.6122], ["O", 0.3868, 0.2525, 0.3678], ["Al", 0.7729, 0.9533, 0.464], ["O", 0.8872, 0.703, 0.8689], ["O", 0.6296, 0.6927, 0.7508], ["O", 0.6812, 0.6981, 0.3601], ["O", 0.8592, 0.144, 0.4505], ["O", 0.5284, 0.1247, 0.3556], ["O", 0.7721, 0.2295, 0.559], ["Al", 0.3167, 0.8006, 0.7473], ["O", 0.9145, 0.6247, 0.5417], ["O", 0.7574, 0.7247, 0.6453], ["Al", 0.4279, 0.1392, 0.4094], ["O", 0.002, 0.5609, 0.8306], ["O", 0.9485, 0.3328, 0.6203], ["O", 0.581, 0.0328, 0.2539], ["Al", 0.2736, 0.8776, 0.4816], ["O", 0.5178, 0.4949, 0.2687], ["O", 0.0057, 0.9044, 0.5986], ["O", 0.4038, 0.1892, 0.2729], ["Al", 0.9546, 0.0193, 0.5719], ["O", 0.4691, 0.1386, 0.6468], ["O", 0.1795, 0.1271, 0.7555], ["Ta", 0.6252, 0.6918, 0.2825], ["O", 0.3136, 0.9486, 0.4197], ["O", 0.682, 0.5015, 0.7013], ["Ta", 0.8532, 0.3807, 0.8472], ["O", 0.9624, 0.4295, 0.7127], ["Ta", 0.6114, 0.1513, 0.5083], ["O", 0.7326, 0.4178, 0.876], ["Al", 0.3346, 0.4465, 0.6506], ["O", 0.9498, 0.2632, 0.3459], ["O", 0.9188, 0.6783, 0.7498], ["O", 0.3665, 0.6876, 0.779], ["O", 0.9134, 0.2859, 0.8934], ["O", 0.0121, 0.796, 0.3689], ["O", 0.6285, 0.8086, 0.2282], ["O", 0.0838, 0.1911, 0.5653], ["O", 0.2102, 0.8251, 0.79], ["O", 0.0715, 0.2052, 0.83], ["O", 0.6259, 0.5464, 0.5227], ["O", 0.1282, 0.2252, 0.3897], ["Al", 0.5933, 0.6452, 0.6176], ["O", 0.1369, 0.8845, 0.5145], ["Ta", 0.5467, 0.335, 0.6717], ["Ta", 0.0812, 0.801, 0.5754], ["O", 0.3914, 0.5991, 0.8897], ["O", 0.8149, 0.0234, 0.6071], ["Ta", 0.9896, 0.0567, 0.7716], ["O", 0.6134, 0.7685, 0.4569], ["O", 0.6761, 0.7651, 0.8939], ["O", 0.8233, 0.5452, 0.2316], ["O", 0.2109, 0.4631, 0.6161], ["O", 0.2022, 0.6953, 0.6988], ["O", 0.0438, 0.4415, 0.5331], ["O", 0.8185, 0.7725, 0.2844], ["O", 0.508, 0.7329, 0.3195], ["O", 0.3597, 0.32, 0.6819], ["Ta", 0.3097, 0.3392, 0.4208], ["Al", 0.2831, 0.8049, 0.3761], ["Al", 0.8436, 0.2572, 0.7322], ["O", 0.2437, 0.4744, 0.7059], ["O", 0.4957, 0.2521, 0.7347], ["Ta", 0.9842, 0.2966, 0.4144], ["Ta", 0.8821, 0.4419, 0.5709], ["O", 0.8309, 0.6173, 0.4348], ["O", 0.4644, 0.9285, 0.72], ["Al", 0.0835, 0.3414, 0.5757], ["Al", 0.593, 0.3973, 0.5613], ["Al", 0.0566, 0.1955, 0.3277], ["O", 0.6491, 0.9961, 0.5058], ["Ta", 0.0388, 0.2164, 0.895], ["O", 0.392, 0.4256, 0.7776], ["O", 0.9275, 0.4267, 0.4253], ["Al", 0.5199, 0.6301, 0.5058], ["O", 0.5836, 0.1928, 0.4461], ["Al", 0.3446, 0.2646, 0.7473], ["O", 0.4048, 0.7575, 0.3996], ["H", 0.5943, 0.9544, 0.2444], ["H", 0.824, 0.5162, 0.2661], ["H", 0.7108, 0.8505, 0.207], ["H", 0.8789, 0.6459, 0.2342], ["H", 0.4947, 0.6518, 0.8934], ["H", 0.8225, 0.6057, 0.8801], ["H", 0.3709, 0.6326, 0.8594], ["H", 0.291, 0.4507, 0.9056]]}, "definitions": "The barrier for holes is the channel's valence edge less the insulator's, and that for electrons is the insulator's conduction edge less the channel's. By our own rule, the glass's valence edge passes over one filled level for every 20 anions, which in oxides usually puts it 0.2 to 0.7 eV under the highest, and with nitrogen can put it further. Its conduction edge passes over up to as many empty levels that are spread over fewer than ten atoms.", "run_times": ["r²SCAN and HSE06 on the channel in our DFT code, 2 runs (3 to 12 atoms): 8 to 30 s each on 16 vCPUs (AMD EPYC, Intel Xeon).", "melt, quench and vibrations of the glass with PET-MAD, 6 runs (108 atoms): 1,697 to 1,790 s each on 4 vCPUs (AMD EPYC).", "r²SCAN relaxation of the glass in our DFT code, 6 runs (108 atoms): 125 to 575 s each on 16 vCPUs (AMD EPYC).", "levels of the glass in our DFT code, once with HSE06 and twice with dielectric-dependent PBE0, 6 runs (108 atoms): 189 to 618 s each on 16 vCPUs (AMD EPYC, Intel Xeon).", "melt and quench of the film with PET-MAD, 16 runs (132 atoms): 754 to 1,590 s each on 4 vCPUs (Intel Xeon).", "relaxation of the sheet on the film with PET-MAD and D3, 16 runs (168 atoms): 228 to 507 s each on 4 vCPUs (AMD EPYC, Intel Xeon).", "r²SCAN+rVV10 relaxation of the stack in our DFT code, 16 runs (168 atoms): 55 to 116 s each on 16 vCPUs (AMD EPYC, Intel Xeon)."]}